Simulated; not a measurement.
{"formula": "RbNaS", "space_group": "P4/nmm", "property": "lattice thermal conductivity", "of": {"temperature_K": 600}, "method": {"name": "the phonons' Boltzmann equation with three-phonon, four-phonon and isotope scattering, and wave-like tunnelling between branches, on forces from r²SCAN+rVV10", "program": "The DFT code, phono3py 4.13 and FourPhonon 1.3, with our own scripts for the force constants", "known_error": "In our tests near 300 K, some in PBEsol, crystals that were too anharmonic for this method or had imaginary modes came out at 0.3 to 4 times the measured value."}, "notes": ["Wavevectors q are in the reciprocal axes of the conventional cell.", "The remaining notes are on the crystal's structure and ground state.", "The gap in r²SCAN+rVV10 is typically 20 to 30% too narrow, by our tests."], "caution": "Some of these results are doubtful; see the notes after them.", "values": {"conductivity_W_per_m_K": null}, "structure": {"origin_choice": 2, "cell": {"a": 4.664, "c": 7.508}, "sites": [["Rb", "2c", 0.25, 0.25, 0.3509], ["Na", "2a", 0.75, 0.25, 0], ["S", "2c", 0.25, 0.25, 0.7943]], "relaxed_in": "r²SCAN+rVV10", "starting_structure": "a measured one from the Crystallography Open Database"}, "ground_state": {"method": "r²SCAN+rVV10", "program": "dft", "energy_above_hull_meV_per_atom": 0, "magnetic_order": "none"}, "notes_on_the_results": {"notes": ["The conductivity isn't settled, since in displacements as large as thermal motion's at 600 K the cubic forces are 33.3% of the harmonic ones, and we trust force constants of the lattice at rest only up to 30%. Its phonons' widths are on average 8.0% of their frequencies. The fitted force constants give no imaginary phonon.", "The solution itself came to 1.01 W/(m K), as a mean over directions. That and the figures below may be far off, and count as no values. In our tests, crystals that were too anharmonic mostly came out at 0.4 to 0.9 times their measured conductivities, but CuI at 4 times. The force constants were fitted to the forces in 108 randomly displaced supercells, with Born charges found by perturbation theory with r²SCAN.", "By direction, the solution came to 1.10 W/(m K) in the plane of a and b, and 0.82 along c.", "The heat capacity is 1.50 MJ/(m³ K). In displacements as large as classical thermal motion's, the cubic forces are 33% of the harmonic ones. The strongest bonds set that figure, which says little of a loosely held atom. Over all the modes, most of which carry little heat, the phonons' widths are on average 8.0% of their frequencies. Four-phonon collisions make 19% of the scattering of those that carry the heat.", "Half of the heat is carried by phonons below 39 cm⁻¹, and nine tenths below 156, in a spectrum that reaches 279. Half is carried by free paths of over 12 nm, in modes that hold 1.1% of the heat capacity. Half is carried by phonons that are faster than 2.0 km/s, and half by those that live longer than 5.0 ps. These medians follow whichever modes still carry the heat, so more scattering can raise them.", "By frequency, in steps of 20 cm⁻¹ from zero, the shares of the heat are 20, 32, 21, 7, 3, 3, 3, 3, 4 and 1%, with 4% above 200. By branch, counted from the lowest at each wavevector, the first 6 carry 26, 22, 26, 2, 3 and 2%, and the other 12 together 19%.", "These are the 8 modes with the largest shares of the heat on this mesh of 2,025 wavevectors, each with its number of equivalent wavevectors, its frequency, speed and lifetime, and their joint share: branch 3 at q = (1/15, 0, 0), ×4, 20 cm⁻¹, 4.0 km/s, 25 ps, 4.3%; branch 3 at q = (1/15, 0, 1/9), ×8, 26 cm⁻¹, 3.8 km/s, 13 ps, 3.4%; branch 3 at q = (0, 0, 1/9), ×2, 18 cm⁻¹, 3.6 km/s, 41 ps, 3.0%; branch 1 at q = (1/15, 0, 1/9), ×8, 14 cm⁻¹, 2.0 km/s, 40 ps, 3.0%; branch 1 at q = (1/15, 0, 0), ×4, 9 cm⁻¹, 2.1 km/s, 46 ps, 2.1%; branch 3 at q = (1/15, 1/15, 1/9), ×8, 32 cm⁻¹, 3.7 km/s, 9.0 ps, 2.0%; branch 2 at q = (1/15, 1/15, 1/9), ×8, 20 cm⁻¹, 2.4 km/s, 17 ps, 1.7%; branch 3 at q = (2/15, 1/15, 1/9), ×16, 45 cm⁻¹, 3.4 km/s, 4.7 ps, 1.6%. The modes nearest Γ also stand for the longer waves that the mesh misses, so their shares, and those of the lowest frequencies, depend on the mesh. The four-phonon rates are sampled at random, so the lifetime and share of a mode that is scattered mostly that way can be far off.", "It would be 22% higher without four-phonon scattering, the same with one isotope of each element, and the same by relaxation times. Tunnelling between modes gives 15% of it, or 0.15 W/(m K), which is left out of the shares of the heat above. Our own correction for the longest sound waves, which phono3py's mesh samples poorly, gives 9% of the conductivity. In grains of 100 nm, whose walls scatter every phonon, it is 0.85 W/(m K), or 84% as much. That includes 0.15 W/(m K) of tunnelling, which was calculated again with the walls' scattering added to the modes' widths. Of the heat in those grains, tunnelling aside, half is carried below 44 cm⁻¹ and nine tenths below 169, and the lowest three branches carry 68%. With tunnelling, the conductivity within such a grain is 0.95 W/(m K) along a, 0.95 along b and 0.65 along c. Tunnelling isn't calculated again for the mean values without four-phonon scattering and with one isotope of each element, but is held at 0.15 W/(m K).", "By the fitted force constants, the lowest optical mode at Γ is 67 cm⁻¹, moving the atoms mostly perpendicular to c, with 98% of its kinetic energy on Rb; and the lowest mode of the waves that double the cell, at Z, is 34 cm⁻¹, moving the atoms mostly perpendicular to c, with 49% of its kinetic energy on Rb, 29% on S and 22% on Na. Under 40 cm⁻¹ the fit can be off by tens of cm⁻¹, and can hide a weak instability. A mode can be low because its atoms are heavy, so these shares needn't show which atom is held most loosely.", "At 600 K its phonons are strongly damped. Heat then also shifts their frequencies, which is left out, and can change the value by a third or more.", "A separate calculation of its harmonic spectrum, by frozen waves, found no imaginary mode at its own wavevectors.", "The remaining notes are on the crystal's structure and ground state.", "Learned potentials relaxed some other structures of this formula and put them higher, and DFT didn't calculate them, so one may still be lower."]}, "run_times": {"this_property": ["Drawing of randomly displaced supercells: 1 s on 4 vCPUs (Intel Xeon).", "r²SCAN+rVV10 single point, 76 runs: from 4 s (24 atoms, 12 k-points) to 15 s (30 atoms, 3×3×3 k-mesh) on 16 vCPUs (AMD EPYC), summing to 9.2 min.", "r²SCAN+rVV10 single point, 36 runs: from 8 s (18 atoms, 12 k-points) to 15 s (18 atoms, 16 k-points) on 4 vCPUs (AMD EPYC), summing to 7.4 min.", "r²SCAN DFPT permittivity and Born charges with their ground state (6 atoms, 75 k-points, further k-points of its own for the field's response): 13 s on 4 vCPUs (AMD EPYC).", "phono3py and FourPhonon, phonon Boltzmann transport with three-phonon scattering and randomly sampled four-phonon processes, after a fit of force constants to given forces (6 atoms, 2,025 three-phonon q-points): 4.0 min on 16 vCPUs (AMD EPYC).", "Together these used 4.0 vCPU-hours."]}}